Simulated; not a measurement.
{"formula": "RbTcF8", "space_group": "P4/nmm", "property": "lattice thermal conductivity", "of": {"temperature_K": 300}, "method": {"name": "the phonons' Boltzmann equation by relaxation times, with three-phonon and isotope scattering, and wave-like tunnelling between branches, on forces from r²SCAN", "program": "The DFT code and phono3py 4.13, with our own scripts for the force constants", "known_error": "In our tests near 300 K, some in PBEsol, crystals that were too anharmonic for this method or had imaginary modes came out at 0.3 to 4 times the measured value."}, "notes": ["The crystal is taken as perfectly ordered, and any mixing of its elements on one kind of site, as in a solid solution, would usually lower the conductivity, and greatly if their masses differ widely.", "An element's sites are numbered in the order in which the structure lists them.", "Tc is taken as one isotope, and the defects that radioactive decay leaves in a real crystal, which lower its conductivity, are left out.", "Wavevectors q are in the reciprocal axes of the conventional cell.", "The remaining notes are on the crystal's structure and ground state.", "The gap of a halide in r²SCAN is typically 25 to 35% too narrow, by our tests."], "caution": "Some of these results are doubtful; see the notes after them.", "values": {"conductivity_W_per_m_K": null}, "structure": {"origin_choice": 2, "cell": {"a": 7.518, "c": 4.995}, "sites": [["Rb", "2a", 0.75, 0.25, 0], ["Tc", "2c", 0.25, 0.25, 0.3874], ["F", "8i", 0.25, 0.0372, 0.5879], ["F", "8j", 0.1003, 0.1003, 0.1782]], "relaxed_in": "r²SCAN", "starting_structure": "a guess, made by putting other elements into another crystal's structure, and relaxing or resizing it with learned potentials"}, "ground_state": {"method": "r²SCAN", "program": "dft", "energy_above_hull_meV_per_atom": 0, "magnetic_order": "none"}, "notes_on_the_results": {"notes": ["The conductivity isn't settled, since the fitted force constants give imaginary phonons, among them one of 4i cm⁻¹ at q = (1/5, 0, 0) (in the Brillouin zone of P4/nmm), moving the atoms mostly perpendicular to c, with 53% of its kinetic energy on F (32% on F1 and 21% on F2), 28% on Tc and 19% on Rb, which may be the fit's error or a real instability.", "With the imaginary modes simply left out, phono3py gives 0.53 W/(m K) at 300 K, as a mean over directions, with principal values from 0.52 to 0.57. That is by relaxation times and tunnelling, and without four-phonon scattering. It may be far off, and counts as no value. In our test in DFT, five real crystals with modes of up to 110i cm⁻¹ came out at 0.3 to 1.9 times their measured conductivities.", "In its harmonic spectrum, by frozen waves, a mode at Γ or on the zone's boundary is too soft, beside the calculation's noise, to be sure of its frequency or that it's real."]}, "run_times": {"this_property": ["Drawing of randomly displaced supercells: 2 s on 4 vCPUs (Intel Xeon).", "r²SCAN single point, 68 runs: from 9 s (60 atoms, 8 k-points) to 1.7 min (100 atoms, 12 k-points) on 16 vCPUs, summing to 32 min.", "r²SCAN DFPT permittivity and Born charges with their ground state (20 atoms, 72 k-points, further k-points of its own for the field's response): 28 s on 16 vCPUs (Intel Xeon).", "phono3py, harmonic phonons, after a fit of force constants to given forces (20 atoms, 441 q-points): 61 s on 16 vCPUs (Intel Xeon).", "phono3py, phonon Boltzmann transport by relaxation times with three-phonon scattering, after a fit of force constants to given forces (20 atoms, 441 q-points): 1.9 min on 16 vCPUs (AMD EPYC).", "Together these used 9.4 vCPU-hours."]}}